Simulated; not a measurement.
{"conductor": "Cu (fcc)", "boundary": "Σ13 (431)[-111] symmetric tilt boundary", "disorientation_deg": 27.8, "series": ["The resistance of grain boundaries in Cu (fcc): symmetric tilt about [-111]", "The resistance of the Σ13 (431)[-111] symmetric tilt boundary in cubic conductors"], "method": "Landauer transmission at zero bias between two semi-infinite perfect crystals, from plane-wave PAW DFT in our DFT code, in r²SCAN, PBEsol and LAK (the meta-GGA of Lebeda, Aschebrock and Kümmel), all on one structure. The junction's potential comes from a slab of 138 atoms, with about 15 Å or more of each crystal, k-points that span 38 Å or more, a Gaussian smearing of 0.1 eV and no search for lower electronic states. The program then solved that slab again with Fermi–Dirac occupations at 300 K, on k-points that it chose for an error of 1% in the resistance (198 inequivalent ones in r²SCAN, where the table of runs counts the first run's). Each crystal's potential comes from a bulk run of its own. The plane waves fade out smoothly around 450 eV in r²SCAN, 360 eV in PBEsol and 570 eV in LAK. The conductance per area, G, is averaged over the electrons' energies at 300 K, with the atoms at rest, and is summed over 1,417 inequivalent k-points in r²SCAN, which the program refined. With G₁ and G₂ the perfect crystals' ballistic conductances, the specific resistance is 1/G − (1/G₁ + 1/G₂)/2, a formula that takes the arriving electrons' directions to be randomised. 1 fΩ m² is 10⁻¹⁵ Ω m².", "structure_found_by": "The clean boundary is flat, ordered and at 0 K. 692 trials on interatomic potentials, ranked by the learned potential PET-MAD, proposed its forms. r²SCAN relaxed the best in a periodic bicrystal, whose boundaries are about 12 Å apart, and this is the lowest that ended soundly, or the simplest that ties with it. It was then set between two perfect crystals at r²SCAN's lattice, which were held at the offset of that bicrystal's grains, and r²SCAN relaxed the 19 Å between them again, in a slab with about 7 Å or more of each.", "tests": "On 15 ordered grain boundaries in 11 conductors, 25 Å of each crystal in the slab changed the resistance by at most 0.5%. Relaxing a region about 10 Å thicker around each of those boundaries changed its resistance by at most 2%. As a second code, SIESTA with TBtrans repeated 200 of our smaller ordered boundaries in PBEsol, on the same structures and by the same formula. Of those, 95 had a guest, and 183 were drawn at random. It gave no result on 2 more. Our DFT code's whole resistance differed from SIESTA's by a median 1.3%, and by at most 20%.", "lab_check": "This method missed its lab check. As a share of what measured polycrystals show for each boundary crossed, which is itself uncertain by up to twofold, the median resistance of clean coincidence boundaries was about 90% in Al, 20% in Cu and 20% in Ni. Against less certain measurements it was about 50% in Au and 80% in Mo. Aluminium's coherent twin resisted 9 times as much as in its one measurement, in each of two programs. Earlier studies by this method missed too, as real boundaries in bulk metals resisted more than the calculated ones.", "results": {"r²SCAN": {"specific_resistance_fOhm_m2": 0.142, "conductance_per_fOhm_m2": 0.9939, "perfect_crystal's_ballistic_conductance_per_fOhm_m2": 1.16, "percent_of_channels_reflected": 14.1, "program's_estimate_of_the_k_sum's_error_in_the_conductance_percent": 0.4}, "PBEsol": {"specific_resistance_fOhm_m2": 0.141, "conductance_per_fOhm_m2": 0.9954, "perfect_crystal's_ballistic_conductance_per_fOhm_m2": 1.16, "percent_of_channels_reflected": 14.1, "program's_estimate_of_the_k_sum's_error_in_the_conductance_percent": 0.4}, "LAK": {"specific_resistance_fOhm_m2": 0.147, "conductance_per_fOhm_m2": 0.9875, "perfect_crystal's_ballistic_conductance_per_fOhm_m2": 1.15, "percent_of_channels_reflected": 14.5, "program's_estimate_of_the_k_sum's_error_in_the_conductance_percent": 0.4}}, "range_across_methods_as_percent_of_their_mean": 3.9, "resistivity_that_one_such_boundary_across_a_line_every_10_nm_would_add_uOhm_cm": {"r²SCAN": 1.42, "PBEsol": 1.41, "LAK": 1.47}, "the_boundary": {"about": "In r²SCAN, for the clean boundary in the periodic bicrystal. A bond joins atoms within 3.05 Å. An atom is disturbed if its neighbours lie, as a root mean square, over a tenth of the shortest bond from their places in either grain.", "lattice_constants_A": [3.576, 3.576, 3.576], "energy_J_m2": 0.94, "excess_volume_A3_per_A2": 0.28, "repeat's_area_A2": 32.6, "the_boundary's_plane_is": "a mirror", "disturbed_atoms_per_nm2": 36.8, "net_bonds_missing_per_nm2": 24.5, "shortest_distances_A": {"bicrystal": {"Cu–Cu": 2.29}, "bulk": {"Cu–Cu": 2.53}}}, "its_electrons": {"method": "r²SCAN", "percent_reflected_at_0.15_eV_below_the_Fermi_level_at_it_and_0.15_eV_above": [13, 14, 16], "least_and_most_Bader_charge_e": {"between_the_crystals": {"Cu": [-0.07, 0.08]}, "in_the_lower_crystal": {"Cu": 0.0}}}, "structure": {"repeat_in_the_plane_A": [[6.1932, 0.0, 0.0], [2.0644, 5.2632, 0.0]], "lower_crystal": {"fills_the_heights_below_A": 2.943, "vectors_A": [[2.0644, 5.2632, 0.0], [-6.1932, 0.0, 0.0], [-2.0644, 1.417, 0.3506]], "atoms_A": [["Cu", 6.193, 4.555, 5.924]]}, "atoms_between_A": [["Cu", 2.064, 3.744, 3.12], ["Cu", 6.192, 5.16, 3.467], ["Cu", 2.062, 1.317, 3.815], ["Cu", 6.194, 2.734, 4.176], ["Cu", 4.125, 4.153, 4.519], ["Cu", 6.189, 0.304, 4.876], ["Cu", 4.129, 1.725, 5.207], ["Cu", 2.061, 3.138, 5.581], ["Cu", 6.187, 4.552, 5.923], ["Cu", 2.06, 0.716, 6.263], ["Cu", 6.199, 2.125, 6.639], ["Cu", 4.118, 3.544, 6.97], ["Cu", 2.047, 4.956, 7.34], ["Cu", 4.137, 1.13, 7.63], ["Cu", 2.065, 2.531, 8.064], ["Cu", 6.173, 3.925, 8.387], ["Cu", 2.044, 0.111, 8.683], ["Cu", 6.228, 1.505, 9.136], ["Cu", 4.119, 2.927, 9.443], ["Cu", 2.012, 4.36, 9.805], ["Cu", 4.124, 0.557, 9.98], ["Cu", 2.112, 1.915, 10.61], ["Cu", 6.168, 3.237, 10.878], ["Cu", 4.11, 4.764, 11.031], ["Cu", 4.203, 0.005, 12.198], ["Cu", 2.071, 3.812, 12.198], ["Cu", 4.159, 2.431, 12.198], ["Cu", 6.458, 1.068, 12.198], ["Cu", 4.11, 4.764, 13.364], ["Cu", 6.168, 3.237, 13.518], ["Cu", 2.112, 1.915, 13.786], ["Cu", 4.124, 0.557, 14.415], ["Cu", 2.012, 4.36, 14.591], ["Cu", 4.119, 2.927, 14.953], ["Cu", 6.228, 1.505, 15.26], ["Cu", 2.044, 0.111, 15.713], ["Cu", 6.173, 3.925, 16.009], ["Cu", 2.065, 2.531, 16.332], ["Cu", 4.137, 1.13, 16.766], ["Cu", 2.047, 4.956, 17.056], ["Cu", 4.118, 3.544, 17.425], ["Cu", 6.199, 2.125, 17.757], ["Cu", 2.06, 0.716, 18.133], ["Cu", 6.187, 4.552, 18.473], ["Cu", 2.061, 3.138, 18.814], ["Cu", 4.129, 1.725, 19.189], ["Cu", 6.189, 0.304, 19.52], ["Cu", 4.125, 4.153, 19.876], ["Cu", 6.194, 2.734, 20.22], ["Cu", 2.062, 1.317, 20.581], ["Cu", 6.192, 5.16, 20.929], ["Cu", 2.064, 3.744, 21.276]], "upper_crystal": {"fills_the_heights_above_A": 21.452, "vectors_A": [[-2.0644, -5.2632, 0.0], [6.1932, 0.0, 0.0], [2.0644, -1.417, 0.3506]], "atoms_A": [["Cu", 2.064, 0.709, 18.121]]}}, "run_times": ["r²SCAN relaxation between two leads, in our DFT code (92 atoms): 11 s on one H200.", "r²SCAN transmission in our DFT code (138 atoms): 306 s on one H200.", "PBEsol transmission in our DFT code (138 atoms): 204 s on one H200.", "LAK transmission in our DFT code (138 atoms): 851 s on one H200."]}